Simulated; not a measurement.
{"formula": "La2Pd2Pt6Sb", "space_group": "Amm2", "property": "relaxed structure and formation energy", "method": {"name": "r²SCAN", "program": "our DFT code", "known_error": "On alloys and other crystals with few anions or none in our tests, it missed measured formation enthalpies by 0.05 eV per atom and volumes by 1.5% on average. Its competing phases and elements may have used any of our builds. Put on one zero, their energies agreed within 0.13 meV per atom in nine of ten, but about one magnetic run in fifty ended in another state."}, "notes": ["A learned potential took the relaxation's first steps, and DFT finished it. No distortion of lower symmetry was looked for, except any that an order of spins or orbitals brings, so the crystal may be unstable against one.", "The values with spin–orbit coupling rest on a further run, with no atom moved. All the others leave it out. In our tests on six compounds, our DFT code and VASP differed by 0.01 eV per atom on average in the coupling's effect on the formation energy.", "The hull is built from a list of measured and predicted phases of these elements, in the same method. Most of those were relaxed by a learned potential and then loosely by DFT, which in a few left the potential's cell as it was.", "In our tests the cohesive energies of 22 transition metals missed by 0.4 eV per atom on average, and a compound carries its elements' errors in proportion.", "The states at the Fermi level are averaged over about 0.1 eV.", "A label such as Pt1 counts that element's sites, in the structure's order.", "Our list of phases has no other structure of this formula, so none was compared."], "values": {"formation_energy_eV_per_atom": -0.855, "energy_above_hull_meV_per_atom": 22, "cohesive_energy_eV_per_atom": 5.65, "band_gap_eV": 0.0, "states_at_fermi_level_per_eV_per_atom": 0.45, "unenhanced_sommerfeld_coefficient_mJ_per_K2_per_mol_of_atoms": 1.06, "density_g_per_cm3": 13.52, "volume_Å3_per_atom": 19.91, "magnetic_order": "none", "formation_energy_with_spin_orbit_eV_per_atom": -0.825, "band_gap_with_spin_orbit_eV": 0.0, "states_at_fermi_level_with_spin_orbit_per_eV_per_atom": 0.46, "dimensions_of_bonding": 3, "is_polar": true, "nearest_neighbours_Å": {"Pt–Sb": 2.47, "Pd–Sb": 2.53, "Pt–Pt": 2.69, "La–Pt": 2.99}, "neighbours": {"La": "11 Pt (10 at 2.99 to 3.41 and 1 at 3.85 Å), 4 Pd (2 at 3.39 and 2 at 3.67 Å) and 2 Sb at 3.60 Å", "Pd": "1 Sb at 2.53 Å, 7 Pt at 2.70 to 3.07 Å and 4 La (2 at 3.39 and 2 at 3.67 Å)", "Pt1": "2 Sb at 2.61 Å, 2 Pt at 2.73 Å, 4 Pd at 3.07 Å and 4 La (2 at 3.41 and 2 at 3.85 Å) [2 more Pt at 3.74 Å]", "Pt2": "1 Sb at 2.47 Å, 2 Pt at 2.73 Å, 2 Pd at 2.77 Å and 4 La at 3.32 Å [1 more Sb at 3.06 Å]", "Pt3": "6 Pt (2 at 2.69, 2 at 2.72 and 2 at 3.19 Å), 2 Pd at 2.70 Å and 3 La (1 at 2.99, 1 at 3.04 and 1 at 3.15 Å)", "Pt4": "6 Pt (2 at 2.69, 2 at 2.72 and 2 at 2.76 Å), 2 Pd at 2.72 and 2.78 Å and 4 La (2 at 3.37 and 2 at 3.40 Å) [distorted icosahedron]", "Sb": "3 Pt (1 at 2.47 and 2 at 2.61 Å), 2 Pd at 2.53 Å and 4 La at 3.60 Å [1 more Pt at 3.06 Å]"}, "lowest_mixture_of_other_formulas": [{"formula": "La2Pt7", "space_group": "R-3m", "share_of_atoms": 0.67, "formation_energy_eV_per_atom": -0.962, "structure_is_by_analogy": true}, {"formula": "Pd8Sb3", "space_group": "R-3c", "share_of_atoms": 0.197, "formation_energy_eV_per_atom": -0.45, "structure_is_from": "the Materials Project"}, {"formula": "LaPtSb", "space_group": "P6_3mc", "share_of_atoms": 0.073, "formation_energy_eV_per_atom": -1.339, "structure_is_by_analogy": true}, {"formula": "La2Pd9Sb3", "space_group": "Cmcm", "share_of_atoms": 0.06, "formation_energy_eV_per_atom": -0.771, "structure_is_by_analogy": true}], "energy_above_that_mixture_meV_per_atom": 22}, "structure": {"cell": {"a": 4.367, "b": 18.151, "c": 5.526}, "sites": [["La", "4d", 0, 0.1294, 0], ["Pd", "4e", 0.5, 0.1189, 0.4671], ["Pt", "2a", 0, 0, 0.4484], ["Pt", "2b", 0.5, 0, 0.1523], ["Pt", "4d", 0, 0.2058, 0.4887], ["Pt", "4e", 0.5, 0.2485, 0.7361], ["Sb", "2b", 0.5, 0, 0.7062]], "relaxed_in": "r²SCAN", "before_relaxation": {"source": "a calculated one, made by putting other elements into a structure from the Materials Project or the Crystallography Open Database and relaxing it with the learned potential PET-OMat", "space_group": "Amm2", "cell": {"a": 4.363, "b": 18.224, "c": 5.607}, "sites": [["La", "4d", 0, 0.1295, 0], ["Pd", "4e", 0.5, 0.1179, 0.4637], ["Pt", "2a", 0, 0, 0.4462], ["Pt", "2b", 0.5, 0, 0.1515], ["Pt", "4d", 0, 0.2061, 0.4871], ["Pt", "4e", 0.5, 0.2489, 0.7334], ["Sb", "2b", 0.5, 0, 0.7098]]}}, "notes_on_the_results": {"notes": ["The formation energy is relative to double hcp La, fcc Pd (ferromagnetic in r²SCAN, unlike the real metal; the moments lower that metal by about 10 meV per Pd atom), fcc Pt and rhombohedral Sb.", "No lower state came from starting with parallel or opposed spins."]}, "run_times": {"relaxation_and_ground_state": ["The learned potential PET-MAD, first guess at the structure, which DFT may not use (11 atoms): 15 s on 4 vCPUs (AMD EPYC).", "Our DFT code, r²SCAN single point, 7 runs (11 atoms): from 20 s (48 k-points, spin-polarised) to 48 s (384 k-points) on 4 vCPUs, summing to 3.9 min.", "Our DFT code, r²SCAN single point, 4 runs (spin-polarised, light settings): from 14 s (11 atoms, 168 k-points) to 28 s (22 atoms, 84 k-points) on 16 vCPUs (AMD EPYC), summing to 76 s.", "Our DFT code, r²SCAN relaxation (11 atoms, 160 k-points, 5 steps): 19 s on 16 vCPUs (AMD EPYC).", "Our DFT code, r²SCAN single point with band energies (11 atoms, 240 k-points, bands at 182 k-points): 28 s on 16 vCPUs (AMD EPYC).", "Our DFT code, r²SCAN single point with density of states (11 atoms, 100 k-points, 800-point k-mesh for the density of states): 18 s on 16 vCPUs (AMD EPYC).", "Our DFT code, r²SCAN+SOC single point with density of states (11 atoms, 100 k-points, 800-point k-mesh for the density of states): 71 s on 16 vCPUs (AMD EPYC).", "Together these used 73 vCPU-minutes."]}}